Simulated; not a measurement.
{"formula": "K2In2SnSe6", "space_group": "C2/m", "property": "Mössbauer parameters", "of": {"nucleus": "119Sn"}, "method": {"name": "r²SCAN+rVV10", "program": "dft", "known_error": "In our tests its isomer shifts missed 27 measured ones by 0.12 mm/s on average, and its splittings were typically a quarter off, and too large for tin(II)."}, "notes": ["The parameters are for atoms at rest. Velocities are for the γ ray of 23.87 keV. The splitting has the sign of eQVzz, for the excited level's tabulated quadrupole moment Q of −132 mb (Stone, IAEA, INDC(NDS)-0833, 2021).", "The isomer shift is against CaSnO₃ or SnO₂, from the density at the nucleus by a straight line that is fitted to the measured shifts of 27 sites. How well it ranks similar crystals hasn't been tested.", "Spin–orbit coupling is left out, which can move the gradients at and beside In and Sn. In our tests it moved some heavy elements' by next to nothing, and Bi's in Bi₂Se₃ by over half.", "The remaining notes are on the crystal's structure and ground state.", "The gap in r²SCAN+rVV10 is typically 20 to 30% too narrow, by our tests."], "structure": {"cell": {"a": 6.838, "b": 11.856, "c": 8.133, "beta": 106.77}, "sites": [["K", "4g", 0, 0.1679, 0], ["In", "4h", 0, 0.3306, 0.5], ["Sn", "2c", 0, 0, 0.5], ["Se", "4i", 0.2609, 0, 0.3058], ["Se", "8j", 0.2327, 0.1631, 0.6984]], "relaxed_in": "r²SCAN+rVV10", "starting_structure": "a calculated one from the Alexandria database"}, "values": {"sites": {"Sn": {"isomer_shift_mm_per_s": 1.32, "quadrupole_splitting_mm_per_s": 0.24, "Vzz_1e21_V_per_m2": -2.91, "asymmetry": 0.08, "Vzz_axis": "towards a neighbouring Se"}}}, "ground_state": {"method": "r²SCAN+rVV10", "program": "dft", "energy_above_hull_meV_per_atom": 26, "magnetic_order": "none"}, "notes_on_the_results": {"notes": ["By Löwdin's projections, Sn's valence shell holds 1.23 s and 2.04 p electrons, of which the p orbital along the axis of Vzz holds 0.69 electrons, and the two across it 0.67 each on average. These counts move charge from anions to cations, so they compare only between sites with like neighbours, and to about 0.03 electron. In our tests an imbalance of under 0.2 electron followed the gradient poorly. In a few test crystals an s electron was worth about +3.6 mm/s of shift, and a p electron −0.4."]}, "run_times": {"this_property": ["r²SCAN+rVV10 single point with electric field gradients (11 atoms, 180 k-points): 14 s on 16 vCPUs (Intel Xeon).", "r²SCAN+rVV10 single point (11 atoms, 180 k-points): 39 s on 16 vCPUs (Intel Xeon).", "Together these used 14 vCPU-minutes."]}}